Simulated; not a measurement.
{"formula": "NaBePO4", "space_group": "P2_1/c", "property": "the electronic and static permittivities, Born charges and optical vibrations at Γ", "method": {"name": "the dielectric response, starting from the crystal as relaxed in r²SCAN+D4", "program": "our DFT code", "run_in": "r²SCAN+D4", "as_run": ["Our DFT code calculated the response to a field by perturbation theory in r²SCAN, and the vibrations at Γ from displacements in r²SCAN+D4, for the relaxed crystal."], "by_quantity": ["birefringence: r²SCAN, of the electrons alone, at long wavelengths; in size", "electronic permittivity: r²SCAN", "refractive index: r²SCAN, of the electrons alone, at long wavelengths"], "in_general": "Perturbation theory gives the electronic permittivity and, except in most magnets, the Born charges. Where it can't take the ground state's functional, another stands in. Harmonic vibrations give the ions' part. Against measurements, r²SCAN's electronic permittivity was typically 5% off (HSE06's 2%), at worst 31% high or 66% low, and the top frequency 3%. Across 120 crystals, r²SCAN's static permittivity was typically 4% off below 20, and 21% above. Our DFT code gives the electrons' response and force constants. A repeat uses VASP. Our own scripts take slopes where runs give only forces or Berry phases, impose symmetry and sum rules, find the modes, and apply Gonze and Lee's formulas."}, "notes": ["Our DFT code calculated the response to a field by perturbation theory in r²SCAN, and the vibrations at Γ from displacements in r²SCAN+D4, for the relaxed crystal."], "structure": {"cell": {"a": 8.088, "b": 7.749, "c": 16.262, "beta": 119.77}, "sites": [["Na", "4e", 0.0031, 0.0034, 0.2495], ["Na", "4e", 0.2972, 0.035, 0.0683], ["Na", "4e", 0.3563, 0.0317, 0.5889], ["Be", "4e", 0.0185, 0.1675, 0.4197], ["Be", "4e", 0.3189, 0.1668, 0.2403], ["Be", "4e", 0.3424, 0.6668, 0.409], ["P", "4e", 0.0265, 0.7107, 0.9187], ["P", "4e", 0.3164, 0.7157, 0.7366], ["P", "4e", 0.3404, 0.213, 0.9084], ["O", "4e", 0.0714, 0.2482, 0.5226], ["O", "4e", 0.1058, 0.5264, 0.9369], ["O", "4e", 0.1184, 0.2308, 0.6871], ["O", "4e", 0.1264, 0.2235, 0.8754], ["O", "4e", 0.1931, 0.6632, 0.4479], ["O", "4e", 0.2092, 0.6606, 0.1526], ["O", "4e", 0.2467, 0.7348, 0.8086], ["O", "4e", 0.2734, 0.53, 0.6987], ["O", "4e", 0.3865, 0.0299, 0.8901], ["O", "4e", 0.3925, 0.1597, 0.3526], ["O", "4e", 0.4547, 0.2451, 0.5151], ["O", "4e", 0.4685, 0.2492, 0.2126]], "relaxed_in": "r²SCAN+D4", "starting_structure": "a measured one from the Crystallography Open Database"}, "values": {"electronic_permittivity": "2.44 (in r²SCAN)", "static_permittivity": 6.3, "refractive_index": "1.562 (in r²SCAN)", "birefringence": "0.01 (in r²SCAN)", "lowest_optical_vibration_at_Γ_in_cm⁻¹": 69, "highest_vibration_at_Γ_without_the_longitudinal_shift_in_cm⁻¹": 1178, "highest_vibration_at_Γ_with_the_longitudinal_shift_in_cm⁻¹": 1192}, "notes_on_the_results": {"notes": ["Electronic permittivity ε∞, with the ions held: 2.42 along b, and from 2.45 to 2.46 in the plane of a and c, with a mean of 2.44. Well below the gap and above the vibrations, the mean gives a refractive index of 1.562, and the birefringence is 0.010.", "Born charges in e, as means over directions, with their range over an element's sites: Na +1.10 to +1.14, Be +1.96 to +2.00, P +3.41 to +3.45, O −1.66 to −1.61.", "Static permittivity, with the ions free and the cell held: 6.22 along b, and from 6.15 to 6.44 in the plane of a and c, with a mean of 6.27. Of the 3.83 that the ions add to the mean, 0.24 comes from the vibration at 179 cm⁻¹ (kinetic energy 50% O and 41% Na). The lowest vibration that adds 0.1 or more is at 123 cm⁻¹ (47% O, 38% Na and 12% P), and adds 0.17. The polar vibrations' mean frequency, weighted by what each adds and taken over inverse squares, is 199 cm⁻¹. That leaves out those under 97 cm⁻¹, which together add only 0.10.", "Optical vibrations at Γ, without the longitudinal shift, run from 69 to 1178 cm⁻¹, and number 249. The lowest one's kinetic energy is 68% O and 18% P, and the highest one's 60% O and 38% P. With the field that a long polar wave brings, the highest frequency in any direction is 1192 cm⁻¹."]}, "run_times": {"this_calculation": ["Our DFT code, r²SCAN+D4 finite-difference Γ-point phonons with their ground state (84 atoms, 12 k-points): 40 min on 16 vCPUs (Intel Xeon).", "Our DFT code, r²SCAN DFPT permittivity and Born charges with their ground state (84 atoms, 12 k-points, further k-points of its own for the field's response): 1.9 min on 16 vCPUs (Intel Xeon).", "Together these used 11 vCPU-hours."]}}